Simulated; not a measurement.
{"formula": "NdAsS", "space_group": "Pnma", "property": "plasma frequency and Fermi velocity", "method": {"name": "r²SCAN", "program": "Our DFT code and BoltzTraP2 26.3.1", "known_error": "In our tests on 28 metals, its plasma frequencies missed the measured ones by 13% in the median and were mostly too high, most of all in the magnets Fe and FeSn, at 1.7 and 2.6 times the measured."}, "notes": ["The remaining notes are on the crystal's structure and ground state.", "Nd is calculated as trivalent, with its 4f electrons held in the core, so their moment and levels are left out. Its PAW file is pslibrary's, regenerated with an added f projector that was set by agreement with VASP."], "caution": "Some of these results are doubtful; see the notes after them.", "values": {"plasma_frequency_eV": null, "rms_fermi_velocity_1e5_m_per_s": null, "resistivity_times_mean_free_path_1e-16_ohm_m2": null}, "structure": {"cell": {"a": 17.553, "b": 3.91, "c": 3.979}, "sites": [["Nd", "4c", 0.1454, 0.25, 0.2312], ["As", "4c", 0.0018, 0.25, 0.7067], ["S", "4c", 0.3132, 0.25, 0.2339]], "relaxed_in": "r²SCAN", "starting_structure": "a calculated one from the Materials Project"}, "ground_state": {"method": "r²SCAN", "program": "our DFT code", "energy_above_hull_meV_per_atom": 0, "magnetic_order_without_4f_moments": "none"}, "notes_on_the_results": {"notes": ["The sums over the Fermi surface are at 300 K, without spin–orbit coupling. The plasma frequency is Drude's, unscreened. All electrons are taken to have one mean free path λ, which isn't calculated. Correlations that make electrons heavier are left out. The figures below failed a check, so they are only a guide, and aren't given as values.", "The plasma frequency is 0.56 eV along b, 0.30 along c and 0.06 along a, with a root mean square of 0.37. The root-mean-square velocity is 5.96 × 10⁵ m/s. On their own k-mesh, these sums have 0.003 states per eV and atom at the Fermi level.", "The resistivity times λ is 1100 × 10⁻¹⁶ Ω m² along b, 2800 along c and 53000 along a, with a harmonic mean of 2400. A product of over 999 isn't given as a value, since it is only rough, and the k-mesh's noise can make it far too low.", "With under 0.02 states per eV and atom at the Fermi level the sums are unsure, since the k-meshes may miss or misjudge such small pockets of carriers. The valence and conduction bands overlap by next to nothing, if at all, so the number of carriers depends strongly on the temperature.", "These figures aren't quite converged: between the two densest k-meshes that were used, the lowest, the middle and the highest plasma frequency differ by 0.01, 0.04 and 0.01 eV, and their root mean square by 4%.", "A plasma frequency under 0.2 eV may be mostly the k-mesh's noise.", "These figures fail our check of the slopes at some points, where the interpolated ones are about 19% too shallow.", "The remaining notes are on the crystal's structure and ground state.", "The ground state's bands, in r²SCAN, touch or overlap only slightly, and that functional can close a real gap."]}, "run_times": {"this_property": ["Our DFT code, r²SCAN single point with band energies, 24 runs (12 atoms, 80 k-points): from 11 s (bands at 154 k-points) to 70 s (bands at 1,655 k-points) on 16 vCPUs (AMD EPYC), summing to 15 min.", "BoltzTraP2, band interpolation and Boltzmann transport, 5 runs (12 atoms, 4 bands): from 5 s (70 irreducible k-points) to 45 s (2,452 irreducible k-points) on 4 vCPUs (AMD EPYC), summing to 69 s.", "BoltzTraP2, band interpolation and Boltzmann transport, 2 runs (12 atoms, 4 bands): 2.2 min (6,480 irreducible k-points) and 12 min (13,237 irreducible k-points) on 32 vCPUs.", "Together these used 12 vCPU-hours."]}}